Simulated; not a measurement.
{"formula": "Ba8In2Sn", "space_group": "C2/m", "property": "orbital make-up of the electronic states", "method": {"name": "r²SCAN, with Löwdin's projections of the states", "program": "our DFT code", "known_error": "In our tests on 61 crystals, our DFT code and VASP agreed within 0.05 eV on a centre and 1 point on a share nine times in ten, but another choice of orbitals often changes a share by 10 to 60% of itself, and typically moves a centre by 0.1 eV, or by 0.3 for an early metal's d and 0.7 for a metal's p."}, "notes": ["Our DFT code projects the states on free atoms' orbitals, made orthogonal by Löwdin's method, and our own script averages over energy, so counts and shares are approximate.", "A shell's centre is the mean energy of the middle 80% of its filled states, over all its element's atoms, and its marks are the means around their 10% and 90% points. Its count includes its share of the bonds, so a formally empty shell has one too.", "Energies are from the Fermi level, and states are counted down to −17 eV. A shell may have gaps between its marks, so its centre is a mean and needn't be a level. Weight in a distant band can pull a mark far out, and the centre too.", "Densities of states are of both spins, and are converged to about 5%, except beside narrow peaks and in dips. Those at the Fermi level are averaged over about 0.1 eV, so beside a steep edge they take in its tail.", "The rest of the states lies in shells that aren't named, such as most elements' outer s, or in no orbital, as between the atoms. Most metals' empty p shells aren't projected on, so their neighbours' counts and shares take in part of that weight.", "The empty d shell of Ba is projected on for the shares, and not for the counts.", "The d shell of Ba is wide enough to take in part of the neighbours' states, so its weight at the Fermi level can be too high.", "These states are calculated without spin–orbit coupling, which would split Ba 5p, In 5p and Sn 5p."], "caution": "The crystal's structure or ground state is in some doubt; see the notes after the results.", "structure": {"cell": {"a": 21.286, "b": 6.047, "c": 8.53, "beta": 109.86}, "sites": [["Ba", "4i", 0.099, 0, 0.4369], ["Ba", "4i", 0.165, 0, 0.9513], ["Ba", "4i", 0.2975, 0, 0.7005], ["Ba", "4i", 0.4735, 0, 0.2137], ["In", "4i", 0.3178, 0, 0.3062], ["Sn", "2a", 0, 0, 0]], "relaxed_in": "r²SCAN", "starting_structure": "a calculated one from the Alexandria database"}, "values": {"filled_shells": {"Ba 5p": {"electrons_per_atom": 6.0, "centre_eV": -14.58, "lower_mark_eV": -14.9, "upper_mark_eV": -14.3}, "In 5s": {"electrons_per_atom": 1.7, "centre_eV": -4.88, "lower_mark_eV": -5.1, "upper_mark_eV": -4.2}, "In 5p": {"electrons_per_atom": 3.7, "centre_eV": -0.81, "lower_mark_eV": -2.6, "upper_mark_eV": -0.3}, "Sn 5s": {"electrons_per_atom": 1.8, "centre_eV": -6.69, "lower_mark_eV": -6.8, "upper_mark_eV": -6.1}, "Sn 5p": {"electrons_per_atom": 4.2, "centre_eV": -1.34, "lower_mark_eV": -2.0, "upper_mark_eV": -0.6}}, "states_at_the_fermi_level_per_eV_per_atom": 0.36, "mean_states_per_eV_per_atom_in_ranges_from_the_fermi_level": {"−1.5 to 0 eV": 0.89, "−0.3 to 0 eV": 0.51, "0 to 0.3 eV": 0.54, "0 to 1.5 eV": 1.24}, "shares_at_the_fermi_level_percent": {"Ba 5d": 70, "In 5p": 13, "Sn 5p": 3, "In 5s": 1, "the rest": 12}, "states_at_the_fermi_level_per_eV_per_atom_of_its_element": {"Ba 5d": 0.35, "In 5s": 0.017, "In 5p": 0.27, "Sn 5s": 0.017, "Sn 5p": 0.12}}, "ground_state": {"method": "r²SCAN", "program": "our DFT code", "energy_above_hull_meV_per_atom": 23, "magnetic_order": "ferromagnetic", "kind_of_order_is_decided_in_this_method": false}, "notes_on_the_results": {"notes": ["Within 1.5 eV of the Fermi level the density of states, per eV and atom and averaged over about 0.1 eV, is highest (1.64) at +1.30 eV. Within 1.5 eV of the Fermi level it is lowest (0.36) at the Fermi level.", "The remaining notes are on the crystal's structure and ground state.", "DFT often gives a metal weak moments that the real one lacks, so this one's may not be real."]}, "run_times": {"this_property": ["Our DFT code, r²SCAN single point with density of states, 2 runs (11 atoms, 180 k-points, 1,152-point k-mesh for the density of states, spin-polarised): 3.8 min each on 16 vCPUs (AMD EPYC).", "Of these, the runs added for the analysis of the shells (methods run: r²SCAN) used 61 vCPU-minutes.", "Of these, the runs added for the analysis of the Fermi level (methods run: r²SCAN) used 60 vCPU-minutes.", "A calculation may also rest on runs that weren't added for it."]}}